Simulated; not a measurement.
{"formula": "BaCdI4", "space_group": "I4_1/amd", "property": "orbital make-up of the electronic states", "method": {"name": "r²SCAN+rVV10, with Löwdin's projections of the states", "program": "our DFT code", "known_error": "In our tests on 61 crystals, our DFT code and VASP agreed within 0.05 eV on a centre and 1 point on a share nine times in ten, but another choice of orbitals often changes a share by 10 to 60% of itself, and typically moves a centre by 0.1 eV, or by 0.3 for an early metal's d and 0.7 for a metal's p."}, "notes": ["Our DFT code projects the states on free atoms' orbitals, made orthogonal by Löwdin's method, and our own script averages over energy, so counts and shares are approximate.", "A shell's centre is the mean energy of the middle 80% of its filled states, over all its element's atoms, and its marks are the means around their 10% and 90% points. Its count includes its share of the bonds, so a formally empty shell has one too.", "In our tests against measurement (in arXiv:1505.05245 and arXiv:2007.11150), r²SCAN put the d states of Zn and Cd 1.6 to 3.2 eV too high.", "Energies are from the valence-band top, and states are counted down to −17 eV. A shell may have gaps between its marks, so its centre is a mean and needn't be a level. Weight in a distant band can pull a mark far out, and the centre too.", "The shares of the highest filled and the lowest empty state are means over any states that are degenerate with them. Those within 0.3 eV can differ, since a flatter band nearby can outweigh that state.", "The empty d shell of Ba is projected on for the shares, and not for the counts.", "The d shell of Ba is wide enough to take in part of the neighbours' states, so its weight in the filled states can be too high.", "These states are calculated without spin–orbit coupling, which would split Ba 5p and I 5p.", "The remaining notes are on the crystal's structure and ground state.", "The gap of a halide in r²SCAN+rVV10 is typically 25 to 35% too narrow, by our tests.", "With spin–orbit coupling a gap in r²SCAN+rVV10 is usually too narrow, so it needn't be nearer the real one than the gap without."], "caution": "Some of these results are doubtful; see the notes after them.", "values": {"filled_shells": {"Ba 5p": {"electrons_per_atom": 6.0, "centre_eV": -12.2, "lower_mark_eV": -12.5, "upper_mark_eV": -11.2}, "Cd 4d": {"electrons_per_atom": 10.0, "centre_eV": -7.5, "lower_mark_eV": -7.5, "upper_mark_eV": -7.5}, "I 5p": {"electrons_per_atom": 5.7, "centre_eV": -0.99, "lower_mark_eV": -2.5, "upper_mark_eV": -0.2}}, "shares_within_0.3_eV_of_the_valence_band_top_percent": {"I 5p": 97, "Ba 5d": 1, "Cd 4d": 1, "the rest": 1}, "shares_within_0.3_eV_of_the_conduction_band_bottom_percent": {"I 5p": 16, "Ba 5d": 16, "the rest": 68}, "shares_of_the_highest_filled_state_percent": {"I 5p": 97, "Cd 4d": 1, "the rest": 2}, "shares_of_the_lowest_empty_state_percent": {"Ba 5d": 14, "I 5p": 13, "the rest": 73}}, "structure": {"origin_choice": 2, "cell": {"a": 10.99, "c": 9.735}, "sites": [["Ba", "4a", 0, 0.75, 0.125], ["Cd", "4b", 0, 0.25, 0.375], ["I", "16h", 0, 0.0626, 0.183]], "relaxed_in": "r²SCAN+rVV10", "starting_structure": "a calculated one from the Alexandria database"}, "ground_state": {"method": "r²SCAN+rVV10", "program": "our DFT code", "energy_above_hull_meV_per_atom": 87, "magnetic_order": "none"}, "notes_on_the_results": {"notes": ["The highest energy at which Ba 5p holds most of the states is −12.15 eV, and the next band begins 0.45 eV above that.", "The rest of the states lies in shells that aren't named, such as most elements' outer s, or in no orbital, as between the atoms. At the conduction-band bottom it is so large that the named shells are a poor description. Most metals' empty p shells aren't projected on, so their neighbours' counts and shares take in part of that weight."]}, "run_times": {"this_property": ["Our DFT code, r²SCAN+rVV10 single point with density of states, 2 runs (12 atoms, 4×4×4 k-mesh, 8×8×8 k-mesh for the density of states): 58 to 81 s each on 16 vCPUs (Intel Xeon).", "Of these, the runs added for the analysis of the shells (methods run: r²SCAN+rVV10) used 22 vCPU-minutes.", "Of these, the runs added for the analysis of the band edges (methods run: r²SCAN+rVV10) used 15 vCPU-minutes.", "A calculation may also rest on runs that weren't added for it."]}}